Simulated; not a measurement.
{"formula": "Co2ZnSi", "space_group": "Fm-3m", "property": "Bader charges", "method": {"name": "r²SCAN, with Bader's analysis of the density", "program": "our DFT code", "known_error": "In our tests on over 100 crystals, our DFT code's and VASP's mean charges of an element differed by 0.01 e in the median, and by about 0.3 e at most, in perchlorates, where our DFT code's match a calculation with all the electrons."}, "notes": ["A Bader charge is not an oxidation state: in a salt it's usually smaller, and in an alloy it also counts how the atoms share the space.", "Our own script averages the atoms' charges, and gives any maximum of the density on a bond between two like atoms of a non-metal or metalloid to those atoms.", "Electrons between the atoms, as in an electride, count as an atom's unless the density has a maximum there.", "The remaining notes are on the crystal's structure and ground state.", "r²SCAN puts the magnetic metals Cr, Fe and Co too low in energy beside many of their compounds, so one that has been made can seem unstable, most of all where that element is among its competing phases.", "r²SCAN can give a metal moments that are too large, or that the real one lacks, and can choose the wrong order."], "caution": "The crystal's structure or ground state is in some doubt; see the notes after the results.", "values": {"mean_charges_e": {"Co": -0.31, "Zn": 0.37, "Si": 0.24}, "mean_basin_volumes_Å3": {"Co": 11.1, "Zn": 9.6, "Si": 11.4}}, "structure": {"cell": {"a": 5.573}, "sites": [["Co", "8c", 0.25, 0.25, 0.25], ["Zn", "4a", 0, 0, 0], ["Si", "4b", 0.5, 0.5, 0.5]], "relaxed_in": "r²SCAN", "starting_structure": "a calculated one from the Alexandria database"}, "ground_state": {"method": "r²SCAN", "program": "our DFT code", "energy_above_hull_meV_per_atom": 31, "magnetic_order": "antiferromagnetic"}, "notes_on_the_results": {"notes": ["The remaining notes are on the crystal's structure and ground state.", "The crystal lies 31 meV per atom above another structure of this formula, one from Alexandria in space group P4/mmm.", "In its magnetic order, a distortion strains the crystal by up to 1.6%, which is averaged out in the structure that is given."]}, "run_times": {"this_property": ["Our DFT code, r²SCAN single point with Bader charges (8 atoms, 972 k-points, spin-polarised): 1.8 min on 4 vCPUs (Intel Xeon)."]}}